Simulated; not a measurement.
{"formula": "TaNiRhIr", "space_group": "Pmmm", "property": "electric field gradients and quadrupole couplings", "method": {"name": "r²SCAN", "program": "our DFT code", "known_error": "These runs use our DFT code's usual PAW data, as the ground state did."}, "notes": ["The gradients are for atoms at rest. Vzz is the tensor's principal value of largest size. A coupling is the size of eQVzz/h, for the isotope's tabulated quadrupole moment Q (Stone, IAEA, INDC(NDS)-0833, 2021).", "Spin–orbit coupling is left out, which can move the gradients at and beside Ta and Ir. In our tests it moved some heavy elements' by next to nothing, and Bi's in Bi₂Se₃ by over half.", "The gradients are those of the magnetic state, whose order, uneven filling of the orbitals or slight distortion can give a site a gradient or an asymmetry that the structure's symmetry forbids. Where it makes a site's atoms differ, the largest is given. An NQR line leaves out the hyperfine field of that order, which would split it.", "The remaining notes are on the crystal's structure and ground state.", "r²SCAN can give a metal moments that are too large, or that the real one lacks, and can choose the wrong order."], "caution": "Some of these results are doubtful; see the notes after them.", "structure": {"cell": {"a": 3.692, "b": 3.882, "c": 3.876}, "sites": [["Ta", "1a", 0, 0, 0], ["Ni", "1g", 0, 0.5, 0.5], ["Rh", "1f", 0.5, 0.5, 0], ["Ir", "1d", 0.5, 0, 0.5]], "relaxed_in": "r²SCAN", "starting_structure": "a calculated one from the Alexandria database"}, "values": {"sites": {"Ta": {"Vzz_1e21_V_per_m2": 5.66, "asymmetry": 0.77, "isotope": "181Ta", "quadrupole_coupling_size_MHz": 434, "highest_NQR_line_MHz": 87.2}, "Ni": {"Vzz_1e21_V_per_m2": -0.5, "asymmetry": 0.73, "isotope": "61Ni", "quadrupole_coupling_size_MHz": 1.94, "highest_NQR_line_MHz": 1.05}, "Rh": {"Vzz_1e21_V_per_m2": 5.99, "asymmetry": 0.31}, "Ir": {"Vzz_1e21_V_per_m2": 12.1, "asymmetry": 0.42, "Vzz_axis": "along a", "isotope": "191Ir", "quadrupole_coupling_size_MHz": 240, "highest_NQR_line_MHz": 123}}}, "ground_state": {"method": "r²SCAN", "program": "our DFT code", "energy_above_hull_meV_per_atom": 17, "magnetic_order": "ferromagnetic"}, "notes_on_the_results": {"notes": ["By Löwdin's projections in our DFT code, Ir's d orbitals hold 8.00 electrons, and dxy + dx²−y² − (dxz + dyz)/2 − dz² is −0.02, with z along the axis of Vzz. These counts move charge from anions to cations, so they compare only between sites with like neighbours, and to about 0.03 electron. A positive imbalance makes Vzz more positive, but uneven p orbitals, which aren't counted, often outweigh it.", "The gradient at Ir is less sure than the known error says.", "The gradient at Ni is less sure than the known error says. In our repeats of gradients over 0.3 × 10²¹ V/m² that passed our other checks, our DFT code's and VASP's sizes differed by over a quarter at 17 of 48 sites of Ni, against 4% of the sites of most other elements.", "At Ta, Ni and Rh, a coarser mesh of k-points may change the gradient by up to a quarter, or by 0.04 × 10²¹ V/m² where it is small."]}, "run_times": {"this_property": ["Our DFT code, r²SCAN single point with electric field gradients (4 atoms, 18,392 k-points, spin-polarised): 63 s on 16 vCPUs (Intel Xeon).", "Our DFT code, r²SCAN single point with electric field gradients on a coarser k-mesh as a check (4 atoms, 6,750 k-points, spin-polarised): 72 s on 16 vCPUs (Intel Xeon).", "Our DFT code, r²SCAN single point (4 atoms, 4,050 k-points, spin-polarised): 56 s on 16 vCPUs (AMD EPYC).", "Together these used 51 vCPU-minutes."]}}